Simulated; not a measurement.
{"material": "amorphous Zr₇₄Hf₂₀Ba₆ oxide", "family": "amorphous high-κ oxides", "design": {"base": "Zr", "second": "Hf", "second_percent": 20, "third": "Ba", "third_percent": 6, "fourth": null, "fourth_percent": 0, "nitrogen": 0}, "nominal_atomic_percent": {"Ba": 2.04, "Hf": 6.8, "O": 65.99, "Zr": 25.17}, "method": "The learned potential PET-MAD-S 1.6 cooled 6 melts of about 100 atoms (starting temperature 3700 to 4400 K) at 82 to 96 K/ps, with its pressure corrected to DFT's, to 45% of their starting temperature, and then to 300 K in a few ps. r²SCAN+rVV10 then relaxed each glass's atoms and volume at 0 K. Springs kept the hot anions from pairing. So fast a quench leaves more disorder than a real glass has, and the composition may really crystallise or unmix. VASP then calculated the cells in r²SCAN+rVV10 at one k-point, without spin. A cell counts as relaxed if no force is over 0.15 eV/Å. A learned potential proposes how the ions follow a strain or a field, and directions in which it slides are pinned. That can leave one cell's modulus a fifth too high. The moduli are Voigt's averages, an upper bound. Neighbours are counted within 1.32 times the cation's usual distance to its three nearest anions, and their means are over the cations. The mean bond length averages each kind of bond's median. The formation energy is from the elements' crystals and molecules, whose runs had their own cutoff and k-meshes, with no correction. The electrons' responses are plain r²SCAN's. The spectrum is of independent electrons on a finer mesh, with the empty bands raised by HSE06's shift. Tauc's line is fitted where α is 30,000 to 200,000 per cm, and no gap is given where it ends well below the cells' lowest transitions. The index is at 633 nm, from ε∞ in a finite field, with that spectrum's dispersion.", "check_against_measurements": {"summary": "Against measurements on dense films and bulk glasses of oxides and oxynitrides, this method's mean error, and its root-mean-square error in a change, were: density 1% low and 5% (45 cases); Young's modulus 18% low and 21% (29 cases); index 1% high and 3% (34 cases); dielectric constant κ 3% low and 37% (76 cases); Tauc gap 13% low and 23% (31 cases, and 1 with no value). Over amorphous materials of all sorts, they were 1% high and 2% for 50 bond lengths, and 1% high and 13% for 53 coordination numbers. No formation energy or thermal conductivity was compared.", "properties": {"density": {"bar": "met", "least_change_taken_as_resolved": "12%"}, "Young's modulus": {"bar": "missed, with an error in a change of 21% (23% among films), against a bar of 11% and 64% for predicting no change", "least_change_taken_as_resolved": "26%"}, "refractive index": {"bar": "missed, with an error in a change of 4.1% among films, against a bar of 3.5% and 19% for predicting no change", "least_change_taken_as_resolved": "7%"}, "dielectric constant κ": {"bar": "missed, with an error in a change of 37% (45% among films), against a bar of 15% and 90% for predicting no change", "least_change_taken_as_resolved": "57%"}, "Tauc gap": {"bar": "missed, with an error in a change of 23%, against a bar of 9% and 39% for predicting no change", "least_change_taken_as_resolved": "26%"}, "mean bond length": {"bar": "missed, with an error in a change of 2.7% among films, against a bar of 2% and 22% for predicting no change", "least_change_taken_as_resolved": "4%"}, "mean coordination number": {"bar": "missed, with an error in a change of 13% (15% among films), against a bar of 10% and 69% for predicting no change", "least_change_taken_as_resolved": "17%"}}}, "known_limit": "In the comparison with measurements, five of nine films with much La or Zr had a calculated κ of 1.6 to 1.8 times the measured one, though two of LaLuO₃ had a third too little. So a rise in κ that comes from adding either may not be real.", "density_g_per_cm3": {"mean": 6.229, "standard_error": 0.07, "cells": 6}, "youngs_modulus_gpa": {"mean": 132.166, "standard_error": 3.683, "cells": 6}, "refractive_index": {"mean": 2.127, "standard_error": 0.012, "cells": 4}, "static_dielectric_constant": {"mean": 21.266, "standard_error": 0.488, "cells": 4}, "tauc_gap_ev": {"mean": 5.182, "standard_error": 0.048, "cells": 4}, "mean_coordination": {"mean": 6.529, "standard_error": 0.061, "cells": 6}, "mean_bond_length_angstrom": {"mean": 2.179, "standard_error": 0.004, "cells": 6}, "formation_energy_ev_per_atom": {"mean": -3.662, "standard_error": 0.004, "cells": 6}, "reuss_lower_bound_on_youngs_modulus_gpa": 121.129, "neighbours": {"Ba": {"O": {"number": 8.667, "median_distance_angstrom": 2.89}}, "Hf": {"O": {"number": 6.293, "median_distance_angstrom": 2.106}}, "O": {"Ba": {"number": 0.263, "median_distance_angstrom": 2.89}, "Hf": {"number": 0.652, "median_distance_angstrom": 2.106}, "Zr": {"number": 2.449, "median_distance_angstrom": 2.122}}, "Zr": {"O": {"number": 6.424, "median_distance_angstrom": 2.122}}}, "spectrum": {"note": "Near and below the gap it includes the defect states that so fast a quench leaves.", "photon_energy_ev": [4.2, 4.7, 5.2, 5.7, 6.2, 6.7, 7.2, 7.7, 8.2], "epsilon_2": [0.0, 0.0, 0.05, 0.471, 1.729, 3.502, 4.976, 5.593, 5.754]}, "notes_on_the_results": {"remarks": ["HSE06's highest filled and lowest empty levels at Γ, which may be a defect's, lie 5.11, 5.07, 4.81, 5.10 eV apart in the cells. It puts the six levels on each side of the gap 1.12 eV further apart, on average, than r²SCAN does.", "Tauc's line is fitted to the cells' mean r²SCAN spectrum of independent electrons, raised by that much, where α is 30,000 to 200,000 cm⁻¹. α first reaches 10,000 cm⁻¹ at 5.35 eV and 100,000 cm⁻¹ at 5.95 eV.", "The cells' own indices are 2.091, 2.132, 2.147, 2.139, and those cells' mean density is 6.171 g/cm³."]}, "run_times": ["melt and quench on the learned potential PET-MAD-S 1.6 (with VASP's single points, to correct its pressure), 6 runs (97 to 103 atoms): 7,470 to 9,944 s each on 4 vCPUs (AMD EPYC).", "r²SCAN+rVV10 relaxation in VASP, 6 runs (97 to 103 atoms): 342 to 1,683 s each on 16 vCPUs (AMD EPYC, Intel Xeon).", "r²SCAN response to a field in VASP, 4 runs (100 to 103 atoms): 2,656 to 3,614 s each on 16 vCPUs (AMD EPYC).", "r²SCAN+rVV10 force constants in VASP, 4 runs (100 to 103 atoms): 708 to 1,315 s each on 16 vCPUs (AMD EPYC).", "r²SCAN+rVV10 elastic constants in VASP, 6 runs (97 to 103 atoms): 1,000 to 1,953 s each on 16 vCPUs (AMD EPYC, Intel Xeon).", "HSE06 levels in VASP, 4 runs (100 to 103 atoms): 354 to 652 s each on 16 vCPUs (AMD EPYC).", "r²SCAN optical spectrum in VASP, 4 runs (100 to 103 atoms): 585 to 2,202 s each on 16 vCPUs (AMD EPYC, Intel Xeon)."]}